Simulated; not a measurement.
{"formula": "C6H9NO5S", "space_group": "P2_1", "property": "electric field gradients and quadrupole couplings", "method": {"name": "r²SCAN+rVV10", "program": "dft", "known_error": "In our tests on 74 crystals, 83 quadrupole couplings of various elements lay typically 10% from the measured ones, and within 25% four times in five, though small ones can be far off."}, "notes": ["The gradients are for atoms at rest. Vzz is the tensor's principal value of largest size. A coupling is the size of eQVzz/h, for the isotope's tabulated quadrupole moment Q (Stone, IAEA, INDC(NDS)-0833, 2021). A site's number counts its element's sites in the structure's order.", "Our tests had no ²H, and no ¹⁴N in a molecule. Where water or a CH₃, NH₃ or NH₄ group turns, a measured coupling is an average, and can be far smaller.", "The remaining notes are on the crystal's structure and ground state.", "In a crystal of molecules, the gap in r²SCAN+rVV10 was typically 35 to 45% narrower than by G₀W₀ in our tests."], "caution": "Some of these results are doubtful; see the notes after them.", "values": {"sites": {"C1": {"Vzz_1e21_V_per_m2": 2.65, "asymmetry": 0.14}, "C2": {"Vzz_1e21_V_per_m2": 2.15, "asymmetry": 0.13}, "C3": {"Vzz_1e21_V_per_m2": -2.8, "asymmetry": 0.85}, "C4": {"Vzz_1e21_V_per_m2": -3.63, "asymmetry": 0.14}, "C5": {"Vzz_1e21_V_per_m2": 2.75, "asymmetry": 0.14}, "C6": {"Vzz_1e21_V_per_m2": 2.16, "asymmetry": 0.2}, "H1": {"Vzz_1e21_V_per_m2": 2.85, "asymmetry": 0.07, "isotope": "2H", "quadrupole_coupling_size_MHz": 0.197, "highest_NQR_line_MHz": 0.151}, "H2": {"Vzz_1e21_V_per_m2": 2.54, "asymmetry": 0.03, "isotope": "2H", "quadrupole_coupling_size_MHz": 0.175, "highest_NQR_line_MHz": 0.133}, "H3": {"Vzz_1e21_V_per_m2": 2.85, "asymmetry": 0.08, "isotope": "2H", "quadrupole_coupling_size_MHz": 0.197, "highest_NQR_line_MHz": 0.152}, "H4": {"Vzz_1e21_V_per_m2": 2.65, "asymmetry": 0.14, "isotope": "2H", "quadrupole_coupling_size_MHz": 0.183, "highest_NQR_line_MHz": 0.144}, "H5": {"Vzz_1e21_V_per_m2": 2.74, "asymmetry": 0.05, "isotope": "2H", "quadrupole_coupling_size_MHz": 0.189, "highest_NQR_line_MHz": 0.144}, "H6": {"Vzz_1e21_V_per_m2": 2.81, "asymmetry": 0.19, "isotope": "2H", "quadrupole_coupling_size_MHz": 0.194, "highest_NQR_line_MHz": 0.155}, "H7": {"Vzz_1e21_V_per_m2": 2.7, "asymmetry": 0.06, "isotope": "2H", "quadrupole_coupling_size_MHz": 0.187, "highest_NQR_line_MHz": 0.143}, "H8": {"Vzz_1e21_V_per_m2": 2.81, "asymmetry": 0.08, "isotope": "2H", "quadrupole_coupling_size_MHz": 0.194, "highest_NQR_line_MHz": 0.15}, "H9": {"Vzz_1e21_V_per_m2": 2.83, "asymmetry": 0.08, "isotope": "2H", "quadrupole_coupling_size_MHz": 0.195, "highest_NQR_line_MHz": 0.15}, "O1": {"Vzz_1e21_V_per_m2": 13.1, "asymmetry": 0.18, "isotope": "17O", "quadrupole_coupling_size_MHz": 8.08, "highest_NQR_line_MHz": 2.41}, "O2": {"Vzz_1e21_V_per_m2": 14.6, "asymmetry": 0.89, "isotope": "17O", "quadrupole_coupling_size_MHz": 9.03, "highest_NQR_line_MHz": 2.43}, "O3": {"Vzz_1e21_V_per_m2": 14.4, "asymmetry": 0.85, "isotope": "17O", "quadrupole_coupling_size_MHz": 8.91, "highest_NQR_line_MHz": 2.42}, "O4": {"Vzz_1e21_V_per_m2": 13.0, "asymmetry": 0.18, "isotope": "17O", "quadrupole_coupling_size_MHz": 8.02, "highest_NQR_line_MHz": 2.39}, "O5": {"Vzz_1e21_V_per_m2": 12.6, "asymmetry": 0.12, "isotope": "17O", "quadrupole_coupling_size_MHz": 7.81, "highest_NQR_line_MHz": 2.34}, "N": {"Vzz_1e21_V_per_m2": 2.57, "asymmetry": 0.17, "Vzz_axis": "along c (towards a neighbouring C)", "isotope": "14N", "quadrupole_coupling_size_MHz": 1.27, "highest_NQR_line_MHz": 1.0}, "S": {"Vzz_1e21_V_per_m2": 5.48, "asymmetry": 0.28, "isotope": "33S", "quadrupole_coupling_size_MHz": 9.19, "highest_NQR_line_MHz": 4.66}}}, "structure": {"cell": {"a": 7.166, "b": 5.679, "c": 9.857, "beta": 99.15}, "sites": [["C", "2a", 0.1607, -0.0158, 0.3602], ["C", "2a", 0.178, 0, 0.5022], ["C", "2a", 0.2293, 0.1648, 0.2871], ["C", "2a", 0.2636, 0.1976, 0.5691], ["C", "2a", 0.3129, 0.3626, 0.3529], ["C", "2a", 0.3299, 0.38, 0.4948], ["H", "2a", 0.0937, 0.8317, 0.3069], ["H", "2a", 0.0848, 0.0743, 0.0967], ["H", "2a", 0.1269, 0.86, 0.5615], ["H", "2a", 0.2076, 1.0201, 0.8103], ["H", "2a", 0.2271, 0.2994, 0.0893], ["H", "2a", 0.3254, 0.3642, 0.7439], ["H", "2a", 0.3193, 0.0299, 0.113], ["H", "2a", 0.3682, 0.5002, 0.294], ["H", "2a", 0.3958, 0.5331, 0.5479], ["O", "2a", 0.1589, 0.5113, 0.9493], ["O", "2a", 0.1503, 0.9081, 0.8708], ["O", "2a", 0.2827, 0.206, 0.7083], ["O", "2a", 0.3742, 0.6352, 0.7941], ["O", "2a", 0.4238, 0.768, 0.0323], ["N", "2a", 0.2161, 0.141, 0.1389], ["S", "2a", 0.288, 0.6939, 0.9147]], "relaxed_in": "r²SCAN+rVV10", "starting_structure": "a measured one from the Crystallography Open Database"}, "ground_state": {"method": "r²SCAN+rVV10", "program": "dft", "energy_above_hull_meV_per_atom": 155, "magnetic_order": "none"}, "notes_on_the_results": {"notes": ["By Löwdin's projections, N's p orbital along the axis of Vzz holds 1.26 electrons, and the two across it 1.42 each on average. These counts move charge from anions to cations, so they compare only between sites with like neighbours, and to about 0.03 electron. In our tests an imbalance of under 0.2 electron followed the gradient poorly.", "Where the asymmetry is near 1, Vzz's sign and axis say little.", "The remaining notes are on the crystal's structure and ground state.", "Its volume ends 6% smaller than in the measured structure from which it began. The calculation leaves out thermal and zero-point expansion."]}, "run_times": {"this_property": ["r²SCAN+rVV10 single point with electric field gradients (44 atoms, 96 k-points): 20 s on 16 vCPUs (Intel Xeon).", "r²SCAN+rVV10 single point (44 atoms, 96 k-points): 27 s on 16 vCPUs (Intel Xeon).", "Together these used 13 vCPU-minutes."]}}